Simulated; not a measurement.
{"step": "SiH4* → SiH3* + H*", "covered_by": "N(CH3)2*, 5 in the cell, or 4.5 a nm²", "face": "Mo(110)", "about": "Part of a network of reactions for the thermal atomic layer deposition of Mo on itself. The slab was cut from the crystal at rev-vdW-DF2's lattice (a = 3.149 Å), and is 6.7 Å thick, with its lowest 50% of atoms held. In rev-vdW-DF2's tests of this slab with Cl, CO and an adatom, a finer k-mesh than the energies' moved an energy of adsorption by up to 0.03 eV (1.5%), a wider cell (where the site was the same) by 0.02 eV (0.8%), and more held layers by 0.02 eV (0.9%), where the percentages are of those energies' mean size. ", "method": "Plane-wave PAW DFT in our DFT code. rev-vdW-DF2 made the structures and vibrations, from starts that learned potentials proposed, and r²SCAN+rVV10, optB88-vdW and RPBE are single points on those structures. optB88-vdW is close kin to rev-vdW-DF2, so their agreement shows little. RPBE has no dispersion, so it binds large fragments too weakly, to the slab and to each other. A star marks what is adsorbed. Energies are electronic, with no zero-point energy unless they say so. PET-MAD ran with D3 dispersion. The slab is Mo64, with its lowest 32 atoms held, in a cell of 1.12 nm² by 25 Å, with a dipole correction. Its k-mesh is 2×2 shifted for structures and 3×3 for energies, which are extrapolated from a Gaussian smearing of 0.2 eV. Each energy had a search for lower electronic states. rev-vdW-DF2's also tested for a magnet, and the other methods have spin only where it found one. In a bond or a structure the slab's atoms are marked (s) and the layer's (l), and z is from the slab's highest atom under the layer alone. Atoms count as bonded within 1.22 times the sum of their covalent radii plus 0.1 Å, and hollows of different stacking aren't told apart. Wavenumbers are with the slab held still, so by the reduced mass the stretch of a bond to one of its atoms is too low, by up to about half where that atom is much the lighter. The layer is held still too, so the stretch of a heavy atom's bond to one of its light atoms can be several times too low. The layer's copies are spectators, and whatever the equation names is added to them. Every structure has that same count, which stay whole on the slab but are arranged anew, and its energy is taken against the layer alone, as its own search arranged it, which needn't be the lowest way. What is added can squeeze the spectators into the rest of a small cell, which can cost more than on a wide face at this coverage. Only a metal atom that is added, bare or in a complex, may bond to spectators, and not if one of its ligands is their like. Any other bond to one counts as another species, and so as another step. Whether such a layer would form, or last at a process's temperature, isn't tested here. Each reactant and product is at its lowest found, in a cell of its own with the whole layer. But SiH4* was sought by landing the free molecule, so a lower form may lie behind a barrier. A path may pass through such a form, and the values still count from the given one.", "the_layer_alone_in_rev-vdW-DF2": {"copies_by_their_bonds": {"N to 2 Mo": 3, "H to 1 Mo; N to 2 Mo": 2}}, "search": "The learned potential PET-MAD began 18 scans and 40 guesses with the bonds half made, tried tops in 80 further arrangements of the spectators, and refined the lowest. DFT tried 3 of its lowest paths, and a lower one may exist. Moves between sites, of the spectators too, are taken to be faster than the step.", "known_errors": ["Against 15 barriers of small molecules on Ru, Rh, Ir and NiAl, derived from measurements (three are those of functionals that match molecular beams, one of them RPBE), the mean absolute error was 0.41 eV (46% of the mean size) in rev-vdW-DF2, 0.50 (55%) in r²SCAN+rVV10, 0.35 (39%) in optB88-vdW and 0.16 (18%) in RPBE. On average rev-vdW-DF2 put the 7 from the gas 0.56 eV (77%) too low, the 5 splittings on the surface 0.29 eV (31%) too low and the 3 recombinations 0.28 eV (22%) too high. In rev-vdW-DF2, 29 differences between them of over 0.2 eV (0.87 on average) were 58% off, and 86% had the right sign. So rev-vdW-DF2 missed our pass mark (0.2 eV and 25%, with differences under 50% off and 85% right in sign). RPBE met it. Trends between faces are barely tested. No measured case had a halogen, a precursor or a large ligand, or was on Mo or a silicide.", "That check is of clean faces. Among spectators only two values were checked, water's binding among O on Ru and CO's barrier to burning among O on Rh (with 0.44 of a layer, against the measured 0.5), and the mean absolute error was 0.18 eV (20% of the mean size) in rev-vdW-DF2, 0.33 (37%) in r²SCAN+rVV10, 0.18 (21%) in optB88-vdW and 0.27 (30%) in RPBE. These are too few for a pass.", "A lower arrangement may exist. A fragment that is no step's reactant has seldom had such a start.", "Of 161 random states and tops on covered faces, a search twice as long from another seed found one lower by over 0.1 eV for 29 (18%), by 1.12 eV at most, and only a higher one for 25. It found one for 1 of the 2 that had none.", "In 14 random cases with no spin in the narrower cells, VASP's r²SCAN+rVV10 gave the saddles' heights over their two ends within 0.008 eV of this program's on average (1.0% of their mean size), and 0.04 eV at worst."], "outcome": "The top is a saddle that was converged on DFT's forces, with a negative curvature along its mode. DFT relaxations from its two sides gave the structures before and after it. Those could stop at 0.05 eV/Å, so either may be a shelf and no true minimum.", "top_above_the_reactants_eV": {"covered": {"rev-vdW-DF2": 0.13, "r²SCAN+rVV10": 0.15, "optB88-vdW": 0.14, "RPBE": 0.13, "range": "0.02 eV, 15% of their mean size (0.02 eV without RPBE)"}, "clean": {"rev-vdW-DF2": 0.0, "r²SCAN+rVV10": 0.0, "optB88-vdW": 0.0, "RPBE": 0.0}}, "top_above_the_free_molecule_eV": {"covered": {"rev-vdW-DF2": -0.86, "r²SCAN+rVV10": -1.14, "optB88-vdW": -0.71, "RPBE": 0.03, "range": "1.17 eV, 171% of their mean size (0.43 eV without RPBE)", "signs": "too near zero to tell"}, "clean": {"rev-vdW-DF2": -2.45, "r²SCAN+rVV10": -2.78, "optB88-vdW": -2.26, "RPBE": -1.83}}, "top_above_the_products_eV": {"covered": {"rev-vdW-DF2": 1.37, "r²SCAN+rVV10": 1.45, "optB88-vdW": 1.34, "RPBE": 1.11, "range": "0.34 eV, 26% of their mean size (0.11 eV without RPBE)"}, "clean": {"rev-vdW-DF2": 0.37, "r²SCAN+rVV10": 0.4, "optB88-vdW": 0.36, "RPBE": 0.36}}, "reaction_energy_eV": {"covered": {"rev-vdW-DF2": -1.24, "r²SCAN+rVV10": -1.3, "optB88-vdW": -1.2, "RPBE": -0.98, "range": "0.32 eV, 27% of their mean size (0.10 eV without RPBE)", "signs": "agree"}, "clean": {"rev-vdW-DF2": -0.37, "r²SCAN+rVV10": -0.39, "optB88-vdW": -0.36, "RPBE": -0.36}}, "rise_of_the_top_from_the_clean_face_eV": {"rev-vdW-DF2": 1.59, "r²SCAN+rVV10": 1.64, "optB88-vdW": 1.55, "RPBE": 1.86, "range": "0.31 eV, 19% of their mean size (0.09 eV without RPBE)", "signs": "agree"}, "entrance": "PET-MAD pressed the molecule through the layer onto the slab and lifted it off in several ways, and DFT relaxed only the highest point of the lowest one or two, with the height of its centre held and springs that keep its bonds from stretching far, which can raise it. A point whose layer then moved by over 0.8 Å is passed over, so the easiest way in may be lower. It lay 5.0 Å from the slab, and at 0.09 eV against the free molecule in rev-vdW-DF2. So no clear barrier over the gas was seen, but the potential may hide one further in.", "rates": {"about": "By transition-state theory, at kT/h over the highest in free energy of the top and the two sides, with no tunnelling, diffusion or count of equivalent paths. Where two fragments meet, a constant is per site, and is to be multiplied by both coverages. The adsorbate's atoms vibrate harmonically on a rigid slab, with imaginary modes and those under 50 cm⁻¹ raised to that, which understates the entropy of what is loosely bound. They leave out the layer's own vibrations and the entropy of its arrangements.", "°C": [200, 300, 400], "forward": {"rev-vdW-DF2_zero_point_change_to_the_top_eV": -0.05, "rev-vdW-DF2_prefactor_over_the_top_at_300_°C_per_s": "1.2e+13", "log10_rate_constant_per_s": {"rev-vdW-DF2": [12.2, 12.4, 12.5], "r²SCAN+rVV10": [12.0, 12.3, 12.5], "optB88-vdW": [12.1, 12.3, 12.5], "RPBE": [12.2, 12.4, 12.6], "range": [0.2, 0.1, 0.1], "range_without_RPBE": [0.2, 0.1, 0.0]}}, "backward": {"rev-vdW-DF2_zero_point_change_to_the_top_eV": -0.02, "rev-vdW-DF2_prefactor_over_the_top_at_300_°C_per_s": "1.3e+13", "log10_rate_constant_per_s": {"rev-vdW-DF2": [-1.3, 1.3, 3.1], "r²SCAN+rVV10": [-2.1, 0.6, 2.5], "optB88-vdW": [-1.0, 1.5, 3.3], "RPBE": [1.5, 3.6, 5.0], "range": [3.6, 3.0, 2.5], "range_without_RPBE": [1.1, 0.9, 0.8]}}, "from_the_gas": {"about": "Of an ideal gas that is trapped at every collision, and then either leaves or takes this step, on 15 sites a nm². It assumes a free way to where the path begins, which may be a ready hole in the layer, so the real chance may be orders of magnitude lower.", "collisions_per_site_and_s_at_10_Pa": [14000.0, 13000.0, 12000.0], "log10_chance_per_collision_if_the_way_in_is_free": {"rev-vdW-DF2": [0.0, 0.0, 0.0], "r²SCAN+rVV10": [0.0, 0.0, 0.0], "optB88-vdW": [0.0, 0.0, 0.0], "RPBE": [-3.2, -3.2, -3.1], "range": [3.2, 3.2, 3.1], "range_without_RPBE": [0.0, 0.0, 0.0]}}}, "in_rev-vdW-DF2": {"apart": {"SiH4*": "Si to 3 Mo; H to 1 Mo (×3)", "H*": "H to 3 Mo", "SiH3*": "Si to 3 Mo; H to 1 Mo (×2)"}, "along_the_path": {"before": {"eV_against_the_top_on_the_structures_mesh": -0.08, "parting_Si1–H4_Å": 1.75, "bonded": "Si to 3 Mo; H to 1 Mo (×3)"}, "top": {"eV_against_the_top_on_the_structures_mesh": 0.0, "parting_Si1–H4_Å": 1.93, "bonded": "Si to 3 Mo; H to 1 Mo (×3)"}, "after": {"eV_against_the_top_on_the_structures_mesh": -0.33, "parting_Si1–H4_Å": 2.81, "bonded": "Si to 3 Mo; H to 1 Mo (×2); H to 3 Mo"}}, "at_the_top": {"bonds_to_the_slab_Å": {"Si1–Mo(s)": [2.46, 2.52, 2.58], "H2–Mo(s)": [1.85], "H3–Mo(s)": [1.84], "H4–Mo(s)": [1.8]}, "own_bonds_Å": {"Si1–H2": 1.68, "Si1–H3": 1.7, "Si1–H5": 1.5}, "bader_charge_e": -0.73, "bader_charges_e": {"Si1": 1.4, "H2": -0.56, "H3": -0.53, "H4": -0.4, "H5": -0.65}, "work_function_eV": {"the_layer_alone": 3.07, "with_it": 3.21}, "wavenumbers_cm-1": "348i 175 211 339 381 471 539 623 672 1114 1213 1500 1505 1634 2074", "to_the_nearest_spectators_Å": ["H3–H(l) 2.16", "H4–H(l) 2.37", "H2–C(l) 2.65"], "structure_Å": "Si1 0.00 0.00 1.53; H2 -0.44 -1.62 1.52; H3 -1.50 0.80 1.54; H4 1.88 0.38 1.32; H5 0.15 0.06 3.02; Mo(s) 1.36 0.82 -0.35; Mo(s) -0.46 -1.73 -0.32; Mo(s) -1.48 0.90 -0.30; H(l) -3.42 1.56 2.17; H(l) 3.24 1.73 2.70; C(l) -2.46 -2.68 2.88"}}, "notes": ["The clean face's top is no saddle."], "doubts": ["Some of these results are doubtful; see the notes after them."], "notes_on_the_results": {"doubts": ["In rev-vdW-DF2 2 of 6 starts of SiH4* didn't stay as they were. The lowest of those became SiH3* + H*, 0.02 eV above the given state, which may be short-lived.", "On PET-MAD 26 of 56 starts of SiH4* broke up, so it may split where it reaches the slab, as most of those starts put it in a ready hole in the layer. Its state is only the lowest that stayed whole.", "In rev-vdW-DF2 1 of 2 starts of SiH4* on the clean face didn't stay as they were. The lowest of those became SiH3* + H*, 0.32 eV below the given state, which may be short-lived.", "On PET-MAD 29 of 32 starts of SiH4* on the clean face broke up, so it may split as it lands. Its state is only the lowest that stayed whole."]}, "run_times": ["a search for a fragment's layers with the learned potential PET-MAD (136 atoms): 2,316 s on 16 vCPUs (AMD EPYC).", "anneals by molecular dynamics, and relaxations with a learned potential, and not DFT (109 atoms): 113 s on one shared H100.", "relaxations with a learned potential, and not DFT (109 atoms): 2 s on one shared H100.", "rev-vdW-DF2 relaxation of a slab in our DFT code, 5 runs (109 atoms): 74 to 435 s each on 16 vCPUs (AMD EPYC).", "rev-vdW-DF2 single point on a slab in our DFT code, with a search for lower electronic states, 3 runs (109 to 114 atoms): 50 to 720 s each on 16 vCPUs (AMD EPYC, Intel Xeon).", "a search for a fragment's poses with the learned potential PET-MAD (69 atoms): 153 s on 16 vCPUs (AMD EPYC).", "a search for a step's saddles with the learned potential PET-MAD, 2 runs (69 to 114 atoms): 447 to 1,581 s each on 16 vCPUs (AMD EPYC).", "a search for a fragment's poses among spectators with the learned potential PET-MAD (114 atoms): 990 s on 16 vCPUs (AMD EPYC).", "rev-vdW-DF2 search for a saddle and its ends in our DFT code, with the learned potential PET-MAD choosing the steps (114 atoms): 1,814 s on 16 vCPUs (AMD EPYC).", "r²SCAN+rVV10 single point on a slab in our DFT code, with a search for lower electronic states, 2 runs (109 to 114 atoms): 133 to 359 s each on 16 vCPUs (AMD EPYC, Intel Xeon).", "optB88-vdW single point on a slab in our DFT code, with a search for lower electronic states, 2 runs (109 to 114 atoms): 53 to 55 s each on 16 vCPUs (AMD EPYC).", "RPBE single point on a slab in our DFT code, with a search for lower electronic states, 2 runs (109 to 114 atoms): 45 to 64 s each on 16 vCPUs (AMD EPYC, Intel Xeon).", "rev-vdW-DF2 force constants of an adsorbate by finite differences in our DFT code (114 atoms): 877 s on 16 vCPUs (Intel Xeon)."]}